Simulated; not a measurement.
{"formula": "TmPO4", "space_group": "I4_1/amd", "property": "the elastic constants, and the bulk, shear and Young's moduli, in a hybrid", "method": {"name": "small strains in a hybrid, starting from the crystal as relaxed in B3LYP", "program": "dft", "run_in": "B3LYP", "as_run": ["The DFT code strained the relaxed crystal in B3LYP. Its stresses are corrected for a coarse k-mesh by runs of r²SCAN."], "by_quantity": ["bulk modulus: B3LYP, Hill's mean"], "in_general": "The crystal is strained slightly along each independent direction, in the hybrid that relaxed it and its own magnetic order. Each cell's atoms are relaxed on a coarse k-mesh, and r²SCAN's change of stress on a fine one corrects for that, except in a magnetic or correlated insulator, or where a strain nearly closes r²SCAN's gap. The moduli are Hill's means at 0 K. The DFT code relaxes the crystal and each strained cell's atoms, and gives the stresses. Our own scripts combine them and fit the constants.", "caveats": ["Our PAW files hold the 4f electrons of Tm in the core, as those of a trivalent ion, so its 4f moments and levels are left out unless a method treats that shell by name."]}, "notes": ["The DFT code strained the relaxed crystal in B3LYP. Its stresses are corrected for a coarse k-mesh by runs of r²SCAN."], "caution": "Some of these results are doubtful; see the notes after them.", "values": {"bulk_modulus_in_GPa": 150, "shear_modulus_in_GPa": 73, "Young's_modulus_in_GPa": 187}, "structure": {"origin_choice": 2, "cell": {"a": 6.866, "c": 5.993}, "sites": [["Tm", "4a", 0, 0.75, 0.125], ["P", "4b", 0, 0.25, 0.375], ["O", "16h", 0, 0.0752, 0.2135]], "relaxed_in": "B3LYP", "starting_structure": "a measured one from the Crystallography Open Database"}, "notes_on_the_results": {"notes": ["Elastic constants in GPa (atoms relaxed under strains of about 1%, x along a and y in the plane of a and b): C₁₁ = 275, C₁₂ = 29.2, C₁₃ = 101, C₃₃ = 386, C₄₄ = 82.2, C₆₆ = 24.4.", "A polycrystal, by Hill's mean: bulk modulus 150 GPa, shear modulus 72.5 GPa, Young's modulus 187 GPa, Poisson's ratio 0.29. The crystal is so anisotropic that the mean is only a rough guide, since Reuss's and Voigt's bounds put the shear modulus between 60.2 and 84.8 GPa.", "Held at the hybrid's lattice and not its own, and with its atoms relaxed, r²SCAN gives a bulk modulus of 143 GPa and a shear modulus of 72.3 GPa."]}, "run_times": {"this_calculation": ["r²SCAN relaxation in a fixed cell for the elastic constants, 3 runs (12 atoms, 5×5×5 k-mesh): from 9 s to 11 s (both of those: 4 steps) on 4 vCPUs (AMD EPYC), summing to 30 s.", "r²SCAN relaxation in a fixed cell for the elastic constants, 2 runs (12 atoms, 5×5×5 k-mesh, 5 steps): 6 to 18 s each on 16 vCPUs (AMD EPYC).", "B3LYP relaxation in a fixed cell for the elastic constants, 4 runs (12 atoms, 3×3×3 k-mesh): from 19 s (2 steps) to 1.9 min (3 steps) on 16 vCPUs, summing to 4.5 min.", "r²SCAN single point for the elastic constants, 8 runs (12 atoms): from 4 s (3×3×3 k-mesh) to 7 s (5×5×5 k-mesh) on 4 vCPUs (AMD EPYC), summing to 43 s.", "Together these used 84 vCPU-minutes."]}}